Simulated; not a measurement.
{"formula": "Ba11W4O23", "space_group": "P1", "property": "refractive index and optical absorption", "method": {"name": "r²SCAN by independent particles, moved to HSE06's gap, without excitons, local fields, phonons or spin–orbit coupling", "program": "dft", "known_error": "In our tests on 54 crystals with direct gaps over 1.2 eV, it missed the refractive index measured below the gap by 3% on average, while Abbe numbers were about a quarter too high, and absorption near the edge was often only half the measured."}, "notes": ["If p, d or f levels of W form a band edge, spin–orbit coupling mixes them, which can brighten a weak or forbidden transition, though not one that parity forbids.", "The onsets share the error of HSE06's gap. In our tests on 35 oxides of early transition metals to which it gave over 4 eV, HSE06's gap was always wider than the measured one, mostly an edge of absorption, by 1.0 eV on average.", "The remaining notes are on the crystal's structure and ground state.", "In a wide-gap oxide of Ti, V, Nb, Ta, Mo or W, the gap in r²SCAN is typically 0 to 15% below the measured edge of absorption, by our tests."], "caution": "The crystal's structure or ground state is in some doubt; see the notes after the results.", "values": {"refractive_index_at_long_wavelengths": 2.0, "electronic_permittivity": 4.0, "refractive_index_at_589_nm": 2.05, "refractive_index_at_589_nm_by_polarisation": {"at 30° from a": 2.04, "at 39° from b": 2.05, "at 19° from c": 2.06}, "birefringence_at_long_wavelengths": 0.025, "birefringence_at_589_nm": 0.028, "abbe_number": 29, "onset_of_direct_absorption_at_1_per_μm_eV": 4.77, "onset_above_band_gap_eV": 0.19, "onset_of_direct_absorption_at_10_per_μm_eV": 5.06, "direct_absorption_at_589_nm_per_μm": 0, "efficiency_of_an_ideal_solar_cell_0.5_μm_thick_by_direct_absorption_percent": 0.0}, "structure": {"cell": {"a": 12.037, "b": 12.253, "c": 12.359, "alpha": 60.48, "beta": 60.45, "gamma": 60.98}, "sites": [["Ba", "1a", 0, 0, 0], ["Ba", "1a", 0.0097, 0.9262, 0.5585], ["Ba", "1a", 0.0139, 0.5412, 0.5652], ["Ba", "1a", 0.0753, 0.1545, 0.1951], ["Ba", "1a", 0.0914, 0.5957, 0.1914], ["Ba", "1a", 0.0986, 0.1622, 0.6096], ["Ba", "1a", 0.2273, 0.767, 0.7845], ["Ba", "1a", 0.2274, 0.7868, 0.2522], ["Ba", "1a", 0.222, 0.2249, 0.8208], ["Ba", "1a", 0.3398, 0.1974, 0.2483], ["Ba", "1a", 0.3875, 0.5225, 0.5822], ["Ba", "1a", 0.4942, 0.5147, 1.0007], ["Ba", "1a", 0.4862, 0.9486, 0.56], ["Ba", "1a", 0.4986, 0.9649, 0.0317], ["Ba", "1a", 0.6213, 0.1531, 0.6222], ["Ba", "1a", 0.6511, 0.5637, 0.2038], ["Ba", "1a", 0.7243, 0.2137, 0.2356], ["Ba", "1a", 0.6627, 0.5703, 0.6161], ["Ba", "1a", 0.7144, 0.2157, 0.8433], ["Ba", "1a", 0.7175, 0.7442, 0.8085], ["Ba", "1a", 0.7251, 0.8121, 0.2447], ["Ba", "1a", 1.0028, 0.5286, 0.9675], ["W", "1a", 0.3587, 0.3679, 0.9142], ["W", "1a", 0.3589, 0.8706, 0.9078], ["W", "1a", 0.3692, 0.3677, 0.4036], ["W", "1a", 0.3665, 0.8574, 0.4085], ["W", "1a", 0.8528, 0.8765, 0.4058], ["W", "1a", 0.8627, 0.873, 0.8999], ["W", "1a", 0.8629, 0.3729, 0.9006], ["W", "1a", 0.8802, 0.3684, 0.4011], ["O", "1a", 0.2579, 0.5222, 0.3254], ["O", "1a", 0.2476, -0.0175, 0.019], ["O", "1a", 0.252, 0.5292, 0.8163], ["O", "1a", 0.3311, 0.2119, 0.4754], ["O", "1a", 0.2891, 0.4368, 0.0548], ["O", "1a", 0.2384, -0.0469, 0.5306], ["O", "1a", 0.2367, 0.7673, 1.0141], ["O", "1a", 0.246, 0.7604, 0.4717], ["O", "1a", 0.2512, -0.0133, 0.792], ["O", "1a", 0.2099, 0.3019, -0.0021], ["O", "1a", 0.0061, 0.4474, 0.8113], ["O", "1a", 0.2894, -0.0148, 0.2705], ["O", "1a", 0.5174, 0.3743, 0.407], ["O", "1a", 0.2663, 0.3947, 0.5694], ["O", "1a", 0.4454, 0.7278, 0.5459], ["O", "1a", 0.4646, 0.7543, 0.0252], ["O", "1a", 0.5032, 0.4424, 0.8238], ["O", "1a", 0.4783, -0.023, 0.8019], ["O", "1a", 0.4289, 0.2934, 0.7761], ["O", "1a", 0.467, 0.2064, 0.0071], ["O", "1a", 0.4718, 0.3312, 0.2434], ["O", "1a", 0.469, 0.7585, 0.7989], ["O", "1a", 0.4834, -0.0421, 0.3414], ["O", "1a", 0.4999, 0.7565, 0.2917], ["O", "1a", 0.8314, 0.3139, 0.3157], ["O", "1a", 0.7037, 0.0171, 0.473], ["O", "1a", 0.7292, 0.7828, 0.4745], ["O", "1a", 0.737, 0.3424, 0.5541], ["O", "1a", 0.7449, -0.0191, 0.0098], ["O", "1a", 0.7509, 0.7591, 0.007], ["O", "1a", 0.7551, -0.018, 0.7828], ["O", "1a", 0.7188, 0.3004, 0.9931], ["O", "1a", 0.7648, 0.4861, 1.0091], ["O", "1a", 0.775, 0.5141, 0.7737], ["O", "1a", 0.857, 0.5337, 0.2698], ["O", "1a", 0.8173, 0.9712, 0.2416], ["O", "1a", 0.8933, 0.7836, 0.5676], ["O", "1a", 0.9412, 0.4307, 0.4702], ["O", "1a", 0.9737, 0.7696, 0.0119], ["O", "1a", 0.9718, -0.0103, 0.7909], ["O", "1a", 0.9795, 0.7614, 0.7939], ["O", "1a", 0.9813, 0.9642, 0.3402], ["O", "1a", 0.9966, 0.7407, 0.3335], ["O", "1a", 0.954, 0.2344, 1.0261], ["O", "1a", 1.0413, 0.2308, 0.387], ["O", "1a", 0.9569, 0.26, 0.7953]], "relaxed_in": "r²SCAN", "starting_structure": "a calculated one from the Materials Project"}, "ground_state": {"method": "r²SCAN", "program": "dft", "energy_above_hull_meV_per_atom": 5, "magnetic_order": "none"}, "notes_on_the_results": {"notes": ["Every transition is moved up by 1.00 eV, which makes the least direct gap 4.59 eV, as in HSE06. That is also its band gap.", "The transition across r²SCAN's least direct gap, at Γ, is forbidden or nearly so: its Kane energy 2|p|²/m is under 0.01 eV. The first transition at that point whose mean Kane energy is 1 eV or more lies 0.81 eV higher.", "The polarisations' onsets lie close together: their spread, from where one reaches 1 per μm to where all do, is 0.07 eV.", "Up to 12 eV, the mean ε₂, smoothed by 0.1 eV, has peaks of 6.5 at 6.1 eV, 2.5 at 7.2 eV and 4.1 at 10.4 eV.", "The remaining notes are on the crystal's structure and ground state.", "The crystal's relaxation moved far from the starting structure."]}, "run_times": {"this_property": ["HSE06 single point with band energies (76 atoms, 4 k-points, bands at 7 k-points): 3.4 min on 32 vCPUs (AMD EPYC).", "r²SCAN single point with independent-particle optics (76 atoms, 3×3×3 k-mesh, 714 bands, k·p interpolation between the k-points): 7.5 min on 16 vCPUs (AMD EPYC).", "r²SCAN single point with independent-particle optics (76 atoms, 3×3×3 k-mesh, 1 k-point for the optics, 292 empty bands): 5.1 min on 16 vCPUs (AMD EPYC).", "Together these used 5.2 vCPU-hours."]}}